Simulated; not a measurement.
{"formula": "SrMnF6", "space_group": "R-3", "property": "band gap and magnetic moments under pressure", "method": {"name": "r²SCAN+U (U = 1.7 eV on Mn), from cells of slightly less and more volume with the shape and atoms relaxed, at 0 K", "program": "dft", "known_error": "In our tests of r²SCAN on nine mostly stiff crystals without moments, the gap's dE/d ln V was on average 1.0 eV from the measured one and its dE/dP 7 meV per GPa, though a soft crystal's error per GPa can be many times that, and those tests say nothing of a magnet's slopes."}, "notes": ["The remaining notes are on the crystal's structure and ground state.", "In our tests on five chlorides and bromides, the gap in r²SCAN with a U was up to 1.5 eV too narrow. We have tested no fluoride, whose gap may be several eV too narrow.", "r²SCAN+U can choose the wrong magnetic order, or give one to a crystal that really has none."], "caution": "Some of these results are doubtful; see the notes after them.", "values": {"gap_slope_with_pressure_meV_per_GPa": -29.5, "gap_slope_with_log_volume_eV": 0.48, "least_direct_gap_slope_with_log_volume_eV": 0.13, "log_moment_slope_with_log_volume": 0.01, "hydrostatic_bulk_modulus_GPa": 16.1}, "structure": {"cell": {"a": 5.235, "c": 14.668}, "sites": [["Sr", "3a", 0, 0, 0], ["Mn", "3b", 0, 0, 0.5], ["F", "18f", -0.0306, 0.2644, 0.5718]], "relaxed_in": "r²SCAN+U (U = 1.7 eV on Mn)", "starting_structure": "a calculated one, made by putting other elements into a structure from the Materials Project or the Crystallography Open Database and relaxing it with the learned potential PET-OMat"}, "ground_state": {"method": "r²SCAN+U", "program": "dft", "energy_above_hull_meV_per_atom": 30, "band_gap_eV": 3.94, "magnetic_order": "ferromagnetic", "kind_of_order_is_decided_in_this_method": false}, "notes_on_the_results": {"notes": ["With 2% less and more volume (steps of 0.02 in ln V), and the shape and atoms relaxed, in the same magnetic order, the pressure changes by +0.37 and −0.28 GPa, which is a bulk modulus of 16.1 GPa. Each 1% of volume changes a by 0.43% and c by 0.14%.", "The r²SCAN+U gap changes by −10 meV when squeezed and by +9 meV when stretched, so dE/d ln V is 0.48 eV and dE/dP is −29.5 meV per GPa.", "The least direct gap changes by −3 meV when squeezed and by +2 meV when stretched, so its dE/d ln V is 0.13 eV and its dE/dP is −8.2 meV per GPa.", "The integral of the spin density's size, which is 0.41 μB per atom, changes by −0.03% when squeezed and by +0.02% when stretched, so d ln m/d ln V is 0.01. The net moment doesn't change.", "A slope of under 1 eV in the volume is within the method's error, so even its sign is unsure.", "The remaining notes are on the crystal's structure and ground state.", "The crystal lies 30 meV per atom above another structure of this formula, one built by analogy with a form of SrCrF₆, in space group R-3m.", "The magnetic order is undecided, since the lowest states are too close to rank with confidence.", "The gap depends on the order: in r²SCAN+U and on the same k-points, another state, with opposed spins and no net moment, has a gap that is 0.10 eV wider."]}, "run_times": {"this_property": ["r²SCAN+U relaxation in a fixed cell, 7 runs (8 atoms, 7×7×7 k-mesh, spin-polarised): from 8 s (1 step) to 13 s (4 steps) on 16 vCPUs (AMD EPYC), summing to 74 s.", "r²SCAN+U single point with band energies, 3 runs (8 atoms, 7×7×7 k-mesh, bands at 52 k-points, spin-polarised): 7 to 8 s each on 16 vCPUs (AMD EPYC), summing to 23 s.", "Together these used 26 vCPU-minutes."]}}